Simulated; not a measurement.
{"formula": "InSb2Se4Br", "space_group": "C2/m", "property": "the gap, split-off energies, and Rashba and valley splittings of an insulator", "method": {"name": "a study of the band edges with spin–orbit coupling, starting from the crystal as relaxed in r²SCAN+rVV10", "program": "dft", "settings": {"functional": "r2SCAN"}, "run_in": "r²SCAN with spin–orbit coupling", "as_run": ["The DFT code calculated the crystal again in r²SCAN with spin–orbit coupling, self-consistently and with no atom moved."], "in_general": "The DFT code finds the band edges self-consistently with spin–orbit coupling, on the ground state's structure. A Rashba or other linear coefficient is half the slope at which the spins' branches part, from where time reversal joins them. In r²SCAN, split-off energies lie typically 5% under the measurements in Carrier and Wei (arXiv:cond-mat/0403409). One giant Rashba splitting matches Sakano's photoemission (arXiv:1205.3005). The gaps are too narrow. The DFT code gives the levels and spins. Our own scripts take their differences and slopes, and take the crystal field out of a split-off energy by Hopfield's model."}, "notes": ["The DFT code calculated the crystal again in r²SCAN with spin–orbit coupling, self-consistently and with no atom moved.", "The crystal has an inversion, which with time reversal keeps every level twofold, so no band's spins are split."], "values": {"band_gap_with_spin–orbit_coupling_in_r²SCAN_in_eV": 1.23, "split-off_energy_of_the_valence_edge_in_r²SCAN_in_eV": null, "spin_splitting_at_the_valence_edge_in_r²SCAN_in_meV": 0, "linear_coefficient_of_the_valence_edge's_spin_splitting_in_r²SCAN_in_eV_Å": 0, "share_of_Rashba's_pattern_in_the_valence_edge's_spins_in_r²SCAN_in_%": 0, "share_of_the_valence_edge's_spins_on_one_axis_in_r²SCAN_in_%": null, "overall_share_of_the_valence_edge's_spins_on_one_axis_in_r²SCAN_in_%": null, "split-off_energy_of_the_conduction_edge_in_r²SCAN_in_eV": null, "spin_splitting_at_the_conduction_edge_in_r²SCAN_in_meV": 0, "linear_coefficient_of_the_conduction_edge's_spin_splitting_in_r²SCAN_in_eV_Å": 0, "share_of_Rashba's_pattern_in_the_conduction_edge's_spins_in_r²SCAN_in_%": 0, "share_of_the_conduction_edge's_spins_on_one_axis_in_r²SCAN_in_%": null, "overall_share_of_the_conduction_edge's_spins_on_one_axis_in_r²SCAN_in_%": null, "valley_splitting_of_the_valence_edge_in_r²SCAN_in_meV": 0}, "structure": {"cell": {"a": 20.929, "b": 4.005, "c": 12.056, "beta": 118.65}, "sites": [["In", "4i", 0.1636, 0, 0.4394], ["Sb", "4i", 0.2038, 0, 0.0933], ["Sb", "4i", 0.4523, 0, 0.2222], ["Se", "4i", 0.0381, 0, 0.2162], ["Se", "4i", 0.1798, 0, 0.8594], ["Se", "4i", 0.2877, 0, 0.6556], ["Se", "4i", 0.4015, 0, 0.9768], ["Br", "4i", 0.395, 0, 0.4669]], "relaxed_in": "r²SCAN+rVV10", "starting_structure": "a measured one from the Crystallography Open Database"}, "notes_on_the_results": {"notes": ["Band gap with the coupling: 1.23 eV, indirect, from a point near k = (0.46, 0, 0.08) to a point near k = (0.58, 0, −0.5), against 1.29 eV without it. At the valence edge's k-point the direct gap is only 88 meV wider. Here k is in the reciprocal axes of the conventional cell.", "Without the coupling, neither edge is a threefold level that lies clear of the other bands, so no split-off energy is given."]}, "run_times": {"this_calculation": ["r²SCAN single point (16 atoms, 24 k-points): 8 s on 4 vCPUs (AMD EPYC).", "r²SCAN single point (16 atoms, 81 k-points): 7 s on 16 vCPUs (AMD EPYC).", "r²SCAN single point with band energies, 2 runs (16 atoms, 24 k-points): 10 s (bands at 65 k-points) and 12 s (bands at 33 k-points) on 16 vCPUs.", "r²SCAN+SOC single point with band energies (16 atoms, 24 k-points, with a search for the band edges over many further k-points): 31 s on 16 vCPUs (Intel Xeon).", "Together these used 17 vCPU-minutes."]}}